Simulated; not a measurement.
{"formula": "LiRu2O4", "space_group": "Pnma", "property": "electric field gradients and quadrupole couplings", "method": {"name": "r²SCAN", "program": "dft", "known_error": "In our tests on 74 crystals, none a known magnet or with a U, 83 quadrupole couplings lay typically 10% from the measured ones, but small ones can be far off, and in four salts with nearly degenerate d orbitals Fe's Mössbauer splittings were mostly 1.6 to 3 times too large."}, "notes": ["The gradients are for atoms at rest. Vzz is the tensor's principal value of largest size. A coupling is the size of eQVzz/h, for the isotope's tabulated quadrupole moment Q (Stone, IAEA, INDC(NDS)-0833, 2021). A site's number counts its element's sites in the structure's order.", "The gradients are those of the magnetic state, whose order, uneven filling of the orbitals or slight distortion can give a site a gradient or an asymmetry that the structure's symmetry forbids. Where it makes a site's atoms differ, the largest is given. An NQR line leaves out the hyperfine field of that order, which would split it.", "The remaining notes are on the crystal's structure and ground state.", "Without a U, r²SCAN can turn an insulating oxide or halide with moments into a metal.", "r²SCAN can give a metal moments that are too large, or that the real one lacks, and can choose the wrong order."], "caution": "Some of these results are doubtful; see the notes after them.", "values": {"sites": {"Li": {"Vzz_1e21_V_per_m2": 0.21, "asymmetry": 0.34, "Vzz_axis": "at 72° to its shortest bond (to O)", "isotope": "7Li", "quadrupole_coupling_size_MHz": 0.204, "highest_NQR_line_MHz": 0.104}, "Ru1": {"Vzz_1e21_V_per_m2": 11.6, "asymmetry": 0.37, "isotope": "101Ru", "quadrupole_coupling_size_MHz": 129, "highest_NQR_line_MHz": 37.6}, "Ru2": {"Vzz_1e21_V_per_m2": -8.05, "asymmetry": 0.82, "isotope": "101Ru", "quadrupole_coupling_size_MHz": 89.5, "highest_NQR_line_MHz": 24.4}, "O1": {"Vzz_1e21_V_per_m2": 3.42, "asymmetry": 0.61, "isotope": "17O", "quadrupole_coupling_size_MHz": 2.12, "highest_NQR_line_MHz": 0.598}, "O2": {"Vzz_1e21_V_per_m2": -6.54, "asymmetry": 0.52, "isotope": "17O", "quadrupole_coupling_size_MHz": 4.05, "highest_NQR_line_MHz": 1.16}, "O3": {"Vzz_1e21_V_per_m2": 3.48, "asymmetry": 0.48, "isotope": "17O", "quadrupole_coupling_size_MHz": 2.16, "highest_NQR_line_MHz": 0.622}, "O4": {"Vzz_1e21_V_per_m2": -5.53, "asymmetry": 0.86, "isotope": "17O", "quadrupole_coupling_size_MHz": 3.42, "highest_NQR_line_MHz": 0.926}}}, "structure": {"cell": {"a": 9.257, "b": 2.752, "c": 11.114}, "sites": [["Li", "4c", 0.2508, 0.25, 0.1061], ["Ru", "4c", 0.0602, 0.25, 0.3812], ["Ru", "4c", 0.0836, 0.25, 0.8931], ["O", "4c", 0.0931, 0.25, 0.5633], ["O", "4c", 0.2913, 0.25, 0.8401], ["O", "4c", 0.3828, 0.25, 0.5296], ["O", "4c", 0.4736, 0.25, 0.277]], "relaxed_in": "r²SCAN", "starting_structure": "a calculated one from the Materials Project"}, "ground_state": {"method": "r²SCAN", "program": "dft", "energy_above_hull_meV_per_atom": 74, "magnetic_order": "antiferromagnetic", "kind_of_order_is_decided_in_this_method": false}, "notes_on_the_results": {"notes": ["At Ru1, Ru2, O1, O2, O3 and O4, a coarser mesh of k-points may change the gradient by up to a quarter, or by 0.04 × 10²¹ V/m² where it is small.", "Where the asymmetry is near 1, Vzz's sign and axis say little.", "The remaining notes are on the crystal's structure and ground state.", "Another structure of this formula, one built by analogy with a form of LiFe₂O₄, in space group P6_3mc, lies 46 meV per atom below the crystal.", "The magnetic order is undecided, since the lowest states are too close to rank with confidence.", "The ground state leaves out spin–orbit coupling, which is strong on Ru, and can change or remove the moments, and with them the order and any gap."]}, "run_times": {"this_property": ["r²SCAN single point with electric field gradients, 2 runs (28 atoms, spin-polarised): 1.9 min (198 k-points) and 2.4 min (400 k-points) on 16 vCPUs (AMD EPYC)."]}}